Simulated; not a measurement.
{"formula": "LaScFe2Ge2C", "space_group": "Cm", "property": "magnetic moments under pressure", "method": {"name": "r²SCAN, from cells of slightly less and more volume with the shape and atoms relaxed, at 0 K", "program": "dft", "known_error": "In our tests of r²SCAN on three strongly magnetic metals, the net moment's fall with pressure was within 12% of the measured one in two of them, but three times too small in YFe₂, and in 29 crystals whose d ln m/d ln V was 1 or more, another meta-GGA found no magnetic order in half, and typically differed by a factor of two in the rest."}, "notes": ["The remaining notes are on the crystal's structure and ground state.", "r²SCAN puts the magnetic metals Cr, Fe and Co too low in energy beside many of their compounds, so one that has been made can seem unstable, most of all where that element is among its competing phases.", "r²SCAN can give a metal moments that are too large, or that the real one lacks, and can choose the wrong order."], "caution": "The crystal's structure or ground state is in some doubt; see the notes after the results.", "structure": {"cell": {"a": 11.007, "b": 3.999, "c": 7.017, "beta": 129.9}, "sites": [["La", "2a", 0, 0, 0], ["Sc", "2a", 0.1125, 0, 0.5717], ["Fe", "2a", 0.3704, 0, 0.211], ["Fe", "2a", 0.7608, 0, 0.3903], ["Ge", "2a", 0.4035, 0, 0.5843], ["Ge", "2a", 0.7205, 0, -0.0041], ["C", "2a", 0.5738, 0, 0.3312]], "relaxed_in": "r²SCAN", "starting_structure": "a calculated one from the Open Quantum Materials Database"}, "values": {"log_moment_slope_with_log_volume": 1.3, "hydrostatic_bulk_modulus_GPa": 94.6}, "ground_state": {"method": "r²SCAN", "program": "dft", "energy_above_hull_meV_per_atom": 92, "magnetic_order": "antiferromagnetic"}, "notes_on_the_results": {"notes": ["With 2% less and more volume (steps of 0.02 in ln V), and the shape and atoms relaxed, in the same magnetic order, the pressure changes by +1.98 and −1.80 GPa, which is a bulk modulus of 94.6 GPa. Each 1% of volume changes a by 0.33%, b by 0.22% and c by 0.38%, and the angles too.", "The integral of the spin density's size, which is 0.77 μB per atom, changes by −2.72% when squeezed and by +2.49% when stretched, so d ln m/d ln V is 1.30.", "The remaining notes are on the crystal's structure and ground state.", "In its magnetic order, a distortion strains the crystal by up to 0.2% and shifts atoms by up to 0.02 Å, which is averaged out in the structure that is given."]}, "run_times": {"this_property": ["r²SCAN relaxation in a fixed cell, 11 runs (14 atoms, 420 k-points, spin-polarised): from 2.2 min (1 step) to 6.1 min (5 steps) on 16 vCPUs (Intel Xeon), summing to 46 min."]}}